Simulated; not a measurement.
{"formula": "Ag7AsS6", "space_group": "P2_13", "property": "vacancy", "of": {"defect": "Ag vacancy", "site": ["Ag", "12b", 0.013, 0.2793, 0.0096], "charge": 0}, "method": {"name": "r²SCAN supercell, relaxed in a fixed cell", "program": "dft", "known_error": "In 25 pure metals the vacancy's energy was 0.3 eV from the measured one on average and up to 1.1 eV off, and five vacancies other than O's in compounds with a gap were 0.2 to 1.1 eV too low; no alloy or metallic compound was checked, and of magnetic compounds only two oxides, whose O vacancies were 0.3 and 0.9 eV too high."}, "notes": ["It is in a supercell of 112 atoms that repeats every 14.9 Å.", "In the compound the chemical potential of Ag is at most its element's, and wherever it is lower, the vacancy costs less by as much.", "This functional tends to spread holes that may really be localised, with a distortion and a deep level, and no starting structure was made to localise one.", "Only the neutral defect was calculated, though in a crystal with a gap a charged one may cost less.", "An element's sites are numbered in the order in which the structure lists them.", "The remaining notes are on the crystal's structure and ground state.", "r²SCAN puts Cu's and Ag's filled d levels too high, so such a compound's gap is typically 0.6 to 1.1 eV too narrow, and can close."], "structure": {"cell": {"a": 10.512}, "sites": [["Ag", "4a", 0.3491, 0.3491, 0.3491], ["Ag", "12b", 0.013, 0.2793, 0.0096], ["Ag", "12b", 0.074, 0.8993, 0.7356], ["As", "4a", 0.748, 0.748, 0.748], ["S", "4a", 0.2171, 0.2171, 0.2171], ["S", "4a", 0.4818, 0.4818, 0.4818], ["S", "4a", 0.869, 0.869, 0.869], ["S", "12b", 0.1298, 0.1216, 0.8632]], "relaxed_in": "r²SCAN", "starting_structure": "a measured one from the Crystallography Open Database"}, "values": {"formation_energy_with_its_atom_put_in_its_element_eV": 0.9, "element_as": "fcc Ag (space group Fm-3m)", "change_of_net_moment_muB": null}, "ground_state": {"method": "r²SCAN", "program": "dft", "energy_above_hull_meV_per_atom": 0, "magnetic_order": "none"}, "notes_on_the_results": {"notes": ["Of the sites that DFT relaxed, the cheapest is Ag2. With no atom moved, it would take 1.13 eV in a run without spin, and perhaps less with spin.", "Relaxing moves the nearest atoms: 3 S by between 0.18 Å inwards and 0.03 Å outwards; 2 Ag by 0.25 to 1.01 Å inwards. The only distance that shortens by 0.4 Å or more, to under 3.6 Å, is Ag–S, from 4.21 to 3.36 Å.", "It has no moment in this cell, where both spins share an odd number of electrons equally, though a lone vacancy would have at least one unpaired. The crystal's gap in r²SCAN is 0.83 eV, and the vacancy leaves 1.0 holes in the valence band or near it.", "A learned potential (PET-OMat) gave DFT its first guesses. It also pushed the atoms around this vacancy to look for other minima, and the lowest that it reached in that way led DFT to the same energy as another starting structure. From the undistorted crystal, DFT reached the same energy. Also relaxed: Ag3, at the same energy (its largest move is Ag's 1.75 Å and its tightest new contact is Ag–S at 2.42 Å); Ag1, 0.10 eV higher (its largest move is Ag's 0.42 Å)."]}, "run_times": {"this_property": ["The learned potential PET-OMat, relaxations of a supercell with a vacancy (111 atoms, 3 defect positions): 1.7 min on 16 vCPUs (Intel Xeon).", "r²SCAN relaxation in a fixed cell, 9 runs (2×2×2 k-mesh): from 14 min (111 atoms, 3 steps) to 1.8 h (111 atoms, 13 steps) on 16 vCPUs, summing to 8.2 h.", "r²SCAN single point, 23 runs: from 3.0 min (111 atoms, 2×2×2 k-mesh) to 37 min (111 atoms, 2×2×2 k-mesh, spin-polarised) on 16 vCPUs, summing to 7.3 h.", "r²SCAN single point (56 atoms, 16 k-points): 4.3 min on 4 vCPUs (Intel Xeon).", "Together these used 249 vCPU-hours.", "Its runs, timed or not, include those on the perfect crystal, but not any shared ones behind its element's energy."]}}